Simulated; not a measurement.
{"formula": "Pt5Cu3", "space_group": "P1", "property": "electric field gradients and quadrupole couplings", "method": {"name": "r²SCAN", "program": "dft", "known_error": "These runs use's own PAW data, which differ from the ground state's."}, "notes": ["The gradients are for atoms at rest. Vzz is the tensor's principal value of largest size. A coupling is the size of eQVzz/h, for the isotope's tabulated quadrupole moment Q (Stone, IAEA, INDC(NDS)-0833, 2021). A site's number counts its element's sites in the structure's order.", "Spin–orbit coupling is left out, which can move the gradients at and beside Pt. In our tests it moved some heavy elements' by next to nothing, and Bi's in Bi₂Se₃ by over half."], "caution": "Some of these results are doubtful; see the notes after them.", "values": {"sites": {"Pt1": {"Vzz_1e21_V_per_m2": 5.42, "asymmetry": 0.45, "Vzz_axis": "at 85° to its shortest bond (to Pt)"}, "Pt2": {"Vzz_1e21_V_per_m2": -3.4, "asymmetry": 0.6, "Vzz_axis": "towards a neighbouring Pt"}, "Pt3": {"Vzz_1e21_V_per_m2": -3.25, "asymmetry": 0.18, "Vzz_axis": "at 31° to its shortest bond (to Cu)"}, "Pt4": {"Vzz_1e21_V_per_m2": 2.7, "asymmetry": 0.38, "Vzz_axis": "at 63° to its shortest bond (to Cu)"}, "Pt5": {"Vzz_1e21_V_per_m2": -1.48, "asymmetry": 0.17, "Vzz_axis": "at 26° to its shortest bond (to Cu)"}, "Cu1": {"Vzz_1e21_V_per_m2": -0.79, "asymmetry": 0.95, "isotope": "63Cu", "quadrupole_coupling_size_MHz": 4.23, "highest_NQR_line_MHz": 2.41}, "Cu2": {"Vzz_1e21_V_per_m2": -0.77, "asymmetry": 0.44, "isotope": "63Cu", "quadrupole_coupling_size_MHz": 4.09, "highest_NQR_line_MHz": 2.11}, "Cu3": {"Vzz_1e21_V_per_m2": 0.53, "asymmetry": 0.83, "isotope": "63Cu", "quadrupole_coupling_size_MHz": 2.84, "highest_NQR_line_MHz": 1.57}}}, "structure": {"cell": {"a": 4.691, "b": 4.687, "c": 5.412, "alpha": 73.32, "beta": 89.89, "gamma": 80.47}, "sites": [["Pt", "1a", 0, 0, 0], ["Pt", "1a", 0.0026, 0.9962, 0.5054], ["Pt", "1a", 0.2594, 0.5004, 0.8655], ["Pt", "1a", 0.5022, 0.9974, 0.26], ["Pt", "1a", 0.7517, 0.5014, 0.1319], ["Cu", "1a", 0.2559, 0.4949, 0.3806], ["Cu", "1a", 0.5024, 0.0013, 0.7504], ["Cu", "1a", 0.7506, 0.4981, 0.6284]], "relaxed_in": "r²SCAN", "starting_structure": "a calculated one from the Alexandria database"}, "ground_state": {"method": "r²SCAN", "program": "dft", "energy_above_hull_meV_per_atom": 38, "magnetic_order": "none"}, "notes_on_the_results": {"notes": ["By Löwdin's projections in the DFT code, Pt1's d orbitals hold 9.00 electrons, and dxy + dx²−y² − (dxz + dyz)/2 − dz² is −0.03, with z along the axis of Vzz; Pt2's d orbitals hold 9.05 electrons, and dxy + dx²−y² − (dxz + dyz)/2 − dz² is +0.07, with z along the axis of Vzz; Pt3's d orbitals hold 9.10 electrons, and dxy + dx²−y² − (dxz + dyz)/2 − dz² is −0.02, with z along the axis of Vzz. These counts move charge from anions to cations, so they compare only between sites with like neighbours, and to about 0.03 electron. A positive imbalance makes Vzz more positive, but uneven p orbitals, which aren't counted, often outweigh it.", "The gradient at Pt1, Pt2, Pt3, Pt4 and Pt5 is what is left of large parts that cancel.", "At Cu1, Cu2 and Cu3, a coarser mesh of k-points may change the gradient by up to a quarter, or by 0.04 × 10²¹ V/m² where it is small.", "We haven't compared a gradient at Pt1, Pt2, Pt3, Pt4 and Pt5 with measurement, so the known error doesn't cover it.", "Where the asymmetry is near 1, Vzz's sign and axis say little.", "The remaining notes are on the crystal's structure and ground state.", "Another structure of this formula, one from Alexandria in space group R-3m, lies 36 meV per atom below the crystal."]}, "run_times": {"this_property": ["r²SCAN single point with electric field gradients (8 atoms, 3,780 k-points): 2.1 min on 16 vCPUs (Intel Xeon).", "r²SCAN single point with electric field gradients on a coarser k-mesh as a check (8 atoms, 1,764 k-points): 1.7 min on 16 vCPUs (Intel Xeon).", "r²SCAN single point (8 atoms, 847 k-points): 70 s on 16 vCPUs (Intel Xeon).", "Together these used 79 vCPU-minutes."]}}